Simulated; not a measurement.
{"material": "amorphous Al₂O₃", "defect": "Pb in place of Al", "method": "These results are calculated by density functional theory, in the hybrid HSE06 unless a key names another functional. The film is modelled by 6 periodic cells, with no surface, which were chosen from 8 for a low energy and a wide gap. First the learned potential PET-MAD-S 1.6 quenched them from the melt at about 60 K/ps, with springs to keep hot anions from pairing. r²SCAN then aged each by keeping whichever of over 100 local disturbances lowered it, and r²SCAN+rVV10 relaxed it to zero stress. Plain r²SCAN then relaxed its atoms once more. Each site is a random Al atom of a cell. The film only relaxes about the defect, and isn't melted or annealed with it, so an impurity that was there during growth may be bonded otherwise. Our plane-wave PAW DFT code relaxed each charge at fixed volume and spin, first in r²SCAN (500 eV) from distorted starts and from the neighbouring charges' structures, and then in HSE06 (450 eV) from the best of those, at the k-point (¼, ¼, ¼), with Γ too for the band edges. Spin–orbit coupling and zero-point motion are left out. Charged cells have Kumagai and Oba's correction, and vertical levels that of Gake et al., both in our own code, with the film's dielectric constants from perturbation theory in r²SCAN, at Γ in one to three of its cells.", "known_error": "In our tests, mostly on vacancies, H and main-group guests in oxides and nitrides, a site's thermodynamic level in HSE06 moved by 0.05 eV in VASP at the same structures (root mean square), by 0.2 in a cell four times as large, and by 0.2 with 60% more starts, which moved a mean of six sites by 0.1. Most hardly moved, and a few by 1 eV or more. Those starts moved HSE06's vertical levels by 0.4 eV, and formation energies in both HSE06 and r²SCAN by 0.2, apart from two sites in Si₃N₄. Where we compared them, HSE06's gaps of such cells lay from about 1.5 eV under measured ones (SiO₂ and AlN) to about 1 over (Nb₂O₅), so whether a level near an edge is in a real film's gap isn't settled.", "check_against_measurements": "In HSE06, eleven vertical levels in amorphous oxides were 0.9 eV from measured absorption, photoemission and detrapping energies (root mean square), which misses our bar of 0.6, though an absorption also has the attraction that these leave out. The error in a change was 1.2 eV, against 2.1 for predicting none. HSE06's thermodynamic levels in two silicate glasses failed against redox potentials in melts: under 80% of pairs were in order, and changes were worse than predicting none. A melt compensates each charge and these cells don't, and the errors follow the defect's charge, by about 1 eV for each unit.", "definitions": "A level is the Fermi level at which two relaxed charges are equal in energy, whatever barrier lies between them. A vertical level keeps the atoms of its first charge, and has no attraction between electron and hole. Each method's edges are its own highest filled and lowest empty levels of the same cell with nothing added. They can be tail states, and they and the film's own traps can lie on the miscoordinated atoms that a fast quench leaves. U is the level at which a charge gains an electron less that at which it loses one. It is given only at sites where every carrier is on or beside the defect, and the spin on the Pb changes in both steps with no bond between anions made or broken, so its mean needn't be the difference of the mean levels. A carrier counts as spread if under about half of it lies in a sphere of 15 atoms' volume. So small a cell can't hold a shallow, hydrogen-like state. A state with no unpaired electron is spin-restricted. Each method has its own state of each charge, which is the lowest that it found, except that one with a spread carrier has to be 0.7 eV lower to count, and one with a carrier trapped elsewhere 0.5 eV. Charges that weren't tried can be lower, as the film itself can trap further carriers. A bond is any contact within 0.45 Å of the covalent radii's sum that no third atom bridges at over 80°. Formation energies have the Fermi level at the method's own valence edge, and exchange atoms with fcc Pb and fcc Al. They leave out what the glass itself gained, where undoing the defect shows a gain. If the Pb held all the change, its formal valence would be the charge plus 3. An atom's spin or share is that in its Voronoi cell.", "charges_tried": ["+1", "0", "−1"], "site": "3 of 6", "place_angstrom": [0.26, 8.84, 6.88], "bonds_of_the_Al_that_was_there_in_r2scan": "O at 1.69, O at 1.72, O at 1.81, O at 1.86 Å", "the_host_cells_atoms_by_number_of_bonds_in_r2scan": {"Al": {"4": 24, "5": 19, "6": 1}, "O": {"2": 4, "3": 59, "4": 3}}, "structure_before_relaxing_made_from_the_r2scan_host": {"lattice_angstrom": [[10.36, -0.039, 0.271], [-0.034, 10.699, -0.003], [0.277, 0.0, 10.578]], "positions_angstrom": {"Al1": [6.64, 3.49, 2.89], "Al2": [4.87, 0.6, 7.61], "Al3": [2.27, 4.06, 1.76], "Al4": [3.29, 3.56, 9.6], "Al5": [3.86, 2.22, 3.16], "Al6": [3.17, 7.87, 3.93], "Al7": [5.97, -0.2, 2.23], "Al8": [10.06, 8.43, 10.14], "Al9": [8.07, 2.17, 9.55], "Al10": [4.71, -0.04, 4.65], "Al11": [8.14, 10.13, 8.16], "Al12": [0.46, 6.26, 5.13], "Al13": [3.46, 5.35, 4.43], "Al14": [5.37, 5.02, 0.51], "Al15": [1.55, 4.8, 7.58], "Al16": [7.13, 4.72, 5.48], "Al17": [10.1, 0.79, 10.67], "Al18": [1.89, 7.46, 0.78], "Al19": [8.29, 7.27, 4.02], "Al20": [7.85, 9.95, 4.78], "Al21": [5.95, 6.98, 3.01], "Al22": [2.87, 0.37, 9.79], "Al23": [0.23, 5.87, 2.11], "Al24": [1.54, 1.74, 7.71], "Al25": [4.91, 2.13, 0.48], "Al26": [2.73, 7.64, 8.69], "Al27": [7.89, 6.03, 0.9], "Al28": [6.01, 8.45, 6.64], "Al29": [8.56, 1.35, 2.71], "Al30": [9.77, 3.57, 4.16], "Al31": [2.48, 9.98, 6.29], "Al32": [5.62, 10.11, 9.77], "Al33": [0.95, 1.42, 2.79], "Al34": [4.57, 7.96, 0.97], "Al35": [2.71, 10.08, 2.18], "Al36": [9.54, 3.67, 7.27], "Al37": [4.51, 5.61, 7.4], "Al38": [10.14, 9.27, 2.44], "Al39": [4.81, 3.06, 5.75], "Al40": [7.15, 7.49, 9.43], "Al41": [9.93, 0.85, 5.75], "Al42": [10.46, 4.06, 10.46], "Al43": [6.22, 3.58, 8.28], "O44": [9.73, 6.1, 3.99], "O45": [8.01, 3.18, 8.09], "O46": [0.76, 10.31, 5.93], "O47": [9.71, 9.16, 8.56], "O48": [5.12, 10.07, 6.33], "O49": [7.03, 6.0, 4.34], "O50": [5.39, 2.39, 2.24], "O51": [5.5, 8.72, 2.36], "O52": [8.98, 8.91, 3.73], "O53": [2.1, 6.56, 4.51], "O54": [1.24, 0.91, 9.28], "O55": [1.8, 3.81, 10.6], "O56": [6.08, 3.57, 4.6], "O57": [1.96, 5.85, 1.54], "O58": [8.75, 4.0, 5.64], "O59": [3.99, 3.88, 0.65], "O60": [2.33, 10.07, 0.54], "O61": [8.89, 0.64, 4.27], "O62": [9.52, 5.29, 1.0], "O63": [4.83, 7.33, 7.3], "O64": [8.72, 0.54, 9.47], "O65": [9.81, 9.76, 0.74], "O66": [3.24, 9.4, 4.8], "O67": [7.5, 0.5, 1.72], "O68": [6.82, 5.84, 10.0], "O69": [4.52, 6.76, 4.11], "O70": [0.61, 4.18, 2.72], "O71": [6.48, 0.24, 8.48], "O72": [6.27, 4.9, 6.99], "O73": [6.35, -0.06, 4.04], "O74": [3.4, 4.04, 3.31], "O75": [10.36, 2.04, 7.15], "O76": [5.26, 6.37, 12.15], "O77": [8.5, 10.51, 6.46], "O78": [2.94, 0.8, 7.09], "O79": [3.82, 1.87, 9.85], "O80": [7.62, 7.09, 2.31], "O81": [2.41, 2.12, 2.14], "O82": [4.13, 1.72, 4.85], "O83": [1.13, 10.33, 2.92], "O84": [2.72, 6.01, 7.96], "O85": [10.08, 7.45, 6.29], "O86": [6.79, 4.61, 1.56], "O87": [3.88, 4.59, 5.97], "O88": [6.04, 8.53, 10.32], "O89": [5.19, 0.34, 0.63], "O90": [4.09, 0.24, 2.92], "O91": [7.08, 8.35, 5.21], "O92": [0.41, 2.14, 4.32], "O93": [2.04, 8.68, 7.39], "O94": [2.98, 8.29, 2.2], "O95": [10.09, 1.34, 1.84], "O96": [8.33, 3.04, 3.17], "O97": [6.45, 2.78, 9.97], "O98": [4.09, 10.17, 8.88], "O99": [7.21, 8.49, 7.98], "O100": [10.36, 4.52, 8.72], "O101": [8.67, 7.4, 10.3], "O102": [3.35, 7.56, -0.3], "O103": [0.7, 4.76, 6.04], "O104": [5.34, 2.32, 7.24], "O105": [2.33, 3.29, 8.04], "O106": [1.25, 7.65, 9.76], "O107": [4.68, 4.48, 8.83], "O108": [9.48, 2.62, 10.47], "O109": [10.73, 7.66, 2.03], "Pb110": [0.26, 8.84, 6.88]}}, "gap_in_hse06_ev": 5.53, "gap_in_r2scan_ev": 4.41, "levels": [{"charges": "+1/0", "above_valence_edge_in_hse06_ev": 1.99, "below_conduction_edge_in_hse06_ev": 3.54, "above_valence_edge_in_r2scan_ev": 0.99}, {"charges": "0/−1", "above_valence_edge_in_hse06_ev": 1.86, "below_conduction_edge_in_hse06_ev": 3.67, "above_valence_edge_in_r2scan_ev": 1.04}, {"charges": "+1/−1", "above_valence_edge_in_hse06_ev": 1.92, "below_conduction_edge_in_hse06_ev": 3.6, "above_valence_edge_in_r2scan_ev": 1.01}], "vertical_levels": [{"from_charge": "+1", "to_charge": "0", "above_valence_edge_in_hse06_ev": 3.8, "below_conduction_edge_in_hse06_ev": 1.72}, {"from_charge": "0", "to_charge": "+1", "above_valence_edge_in_hse06_ev": 0.34, "below_conduction_edge_in_hse06_ev": 5.19}, {"from_charge": "0", "to_charge": "−1", "above_valence_edge_in_hse06_ev": 3.49, "below_conduction_edge_in_hse06_ev": 2.04}, {"from_charge": "−1", "to_charge": "0", "above_valence_edge_in_hse06_ev": 0.46, "below_conduction_edge_in_hse06_ev": 5.07}], "u_by_charge_in_hse06_ev": {"0": -0.13}, "states_in_hse06": [{"charge": "+1", "unpaired_electrons": 0, "lowest_of_the_charges_tried_at_fermi_levels": "below 1.92 eV", "formation_energy_in_r2scan_ev": 6.0, "correction_included_in_hse06_ev": 0.49, "bonds_of_the_added_Pb": "O at 1.98, O at 1.99, O at 2.08, O at 2.21, O at 2.33 Å", "unpaired_electrons_tried_in_either_method": [0], "starts": {"HSE06": 1, "r²SCAN": 13}, "largest_force_ev_per_angstrom": 0.05, "relaxed_positions_of_atoms_that_moved_over_0.15_angstrom": {"Al8": [10.09, 8.37, 10.3], "Al12": [0.47, 6.09, 5.0], "O44": [9.74, 5.96, 3.87], "O46": [0.9, 10.44, 5.79], "O47": [9.62, 9.19, 8.77], "O77": [8.67, 10.34, 6.54], "O85": [9.71, 7.15, 6.02], "Pb110": [-0.02, 8.81, 6.69]}}, {"charge": "0", "unpaired_electrons": 1, "carriers": "on or beside the defect", "formation_energy_in_r2scan_ev": 6.98, "bonds_of_the_added_Pb": "O at 2.06, O at 2.18, O at 2.21, O at 2.38, O at 2.46 Å", "atoms_with_most_spin": [{"atom": "O85", "spin": 0.29, "from_the_added_atom_angstrom": 2.2, "bonds": "Al at 1.76, Al at 1.94, Pb at 2.18 Å"}, {"atom": "Pb110", "spin": 0.29}, {"atom": "O46", "spin": 0.12, "from_the_added_atom_angstrom": 2.2, "bonds": "Al at 1.79, Al at 1.80, Pb at 2.21 Å"}, {"atom": "O47", "spin": 0.11, "from_the_added_atom_angstrom": 2.1, "bonds": "Al at 1.77, Al at 1.87, Pb at 2.06 Å"}], "unpaired_electrons_tried_in_either_method": [1], "starts": {"HSE06": 1, "r²SCAN": 12}, "largest_force_ev_per_angstrom": 0.012, "relaxed_positions_of_atoms_that_moved_over_0.15_angstrom": {"Al12": [0.37, 6.05, 4.97], "Al19": [8.33, 7.21, 4.18], "Al23": [0.26, 5.77, 1.97], "Al30": [9.73, 3.68, 4.01], "O44": [9.73, 5.69, 3.81], "O46": [0.91, 10.54, 5.84], "O47": [9.63, 9.19, 8.7], "O70": [0.64, 3.99, 2.47], "O77": [8.61, 10.39, 6.49], "O85": [9.36, 6.96, 5.81], "Pb110": [-0.04, 8.68, 6.56]}}, {"charge": "−1", "unpaired_electrons": 0, "carriers": "on or beside the defect", "lowest_of_the_charges_tried_at_fermi_levels": "above 1.92 eV", "formation_energy_in_r2scan_ev": 8.02, "correction_included_in_hse06_ev": -0.09, "bonds_of_the_added_Pb": "O at 2.14, O at 2.35, O at 2.46, O at 2.48, O at 2.51 Å", "unpaired_electrons_tried_in_either_method": [0, 2], "starts": {"HSE06": 1, "r²SCAN": 19}, "largest_force_ev_per_angstrom": 0.012, "relaxed_positions_of_atoms_that_moved_over_0.15_angstrom": {"Al3": [2.41, 4.0, 1.58], "Al4": [3.27, 3.44, 9.41], "Al8": [10.0, 8.3, 10.19], "Al12": [0.29, 6.06, 4.97], "Al19": [8.19, 7.38, 4.3], "Al22": [2.91, 0.3, 9.58], "Al23": [0.35, 5.68, 1.99], "Al24": [1.45, 1.58, 7.53], "Al27": [8.01, 6.07, 1.12], "Al30": [9.74, 3.63, 4.0], "Al31": [2.64, 10.02, 6.5], "Al33": [0.95, 1.74, 2.63], "Al35": [2.67, 10.24, 2.09], "Al41": [10.01, 1.03, 5.73], "O44": [9.89, 5.43, 3.79], "O46": [1.08, 10.91, 6.14], "O47": [9.59, 9.0, 8.65], "O49": [6.9, 6.07, 4.39], "O55": [1.87, 3.85, 10.44], "O61": [8.83, 0.77, 4.37], "O67": [7.52, 0.36, 1.81], "O68": [6.53, 5.78, 9.71], "O70": [0.7, 3.73, 2.32], "O75": [10.23, 2.14, 7.15], "O77": [8.68, 10.39, 6.49], "O78": [3.13, 0.8, 7.36], "O80": [7.71, 7.13, 2.48], "O81": [2.58, 2.0, 2.0], "O85": [9.23, 6.9, 5.69], "O91": [6.99, 8.48, 5.23], "O93": [2.28, 8.79, 7.64], "O98": [4.28, 10.13, 8.93], "O101": [8.57, 7.26, 10.37], "O105": [2.24, 3.18, 7.91], "O106": [1.21, 7.53, 9.87], "O107": [4.58, 4.36, 8.65], "O109": [10.74, 7.57, 2.18], "Pb110": [0.07, 8.69, 6.44]}}]}